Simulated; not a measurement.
{"material": "amorphous Zr₀.₈Hf₀.₂O₂ on monolayer MoTe₂", "family": "amorphous insulators on monolayer channels", "design": {"channel": "MoTe2", "host": "Zr", "guest": "Hf", "share": 0.2, "nitrogen": 0}, "what": "one periodic stack of amorphous Zr₀.₈Hf₀.₂O₂ and monolayer MoTe₂, with two interfaces", "formula": "Hf9Mo12Zr36H8O94Te24", "method": "A stack is periodic, with one perfect trigonal prismatic sheet of 12 formula units between the two faces of a film of the insulator. The film was melted and quenched alone by the learned potential PET-MAD, with every mass set to 25 u, and four hydrogens on each face, which extra anions balance (two H₂O in an oxide). Restraints kept it within 21 Å, the anions apart, and each hydrogen on an anion near its face. That potential, with D3's dispersion, laid the sheet on the film and set the stack's height. Then r²SCAN+rVV10 relaxed its atoms for up to about eight steps at Γ, and r²SCAN at one other k-point lined up the sheet and the film's middle by the potentials at their atoms. The insulator's edges are medians over 6 cells of the glass alone, which PET-MAD quenched and r²SCAN relaxed. They are from PBE0 with 1/ε∞ of exact exchange, in one snapshot of PET-MAD's zero-point and 300 K vibrations. The sheet is cut from the 2H crystal, as r²SCAN+rVV10 relaxes that. Its edges are the free sheet's in HSE06, each moved as spin–orbit coupling moves r²SCAN's. The code is our DFT code, but for the crystal, the spin–orbit shifts and the glass's ε∞, which are VASP's.", "check_against_measurements": {"summary": "This method failed its check, against 20 barriers for holes by photoemission on MoS₂ and WS₂ of one or more layers. A change of insulator was 1.31 eV off (root mean square), where 0.5 was allowed and predicting no change gives 1.28. The values were 1.0 eV off, and the worst, one each of TiO₂ and ZnO, 2.5 eV. Three changes of channel on silica were 0.95 eV off, against 0.57. Six conduction edges by internal photoemission were from 0.4 eV too low to 1.4 eV too high. These figures are from before hydrogen was tethered to the anions in the melt. The channel's gap, which the barrier for electrons subtracts, is unchecked, as are the density, the permittivity and the bonds.", "properties": {}}, "caveats": ["The barriers rest on the dipoles of the film's faces, which the potential and the assumed amount of hydrogen set, and the standard errors leave that out. The potential feels no long-range field, and nothing keeps a film unpolarised. So a stack's barriers are for the film's middle, between faces whose own can differ by 2 eV. An insulator that is grown on a sheet may meet it quite differently, and its screening of the sheet's gap isn't included.", "A stack has a gap if r²SCAN gives it over 0.3 eV at its one k-point. The others are averaged in, and the mean is unsound if they are the majority.", "By our own rule, a cell is partly crystallised if its cations' strongest Bragg peak is over half a perfect crystal's. Glassy ones have 0.15 to 0.4 of it, and some lie between.", "The hybrid's gaps of these glasses can miss those of real films by about 2 eV either way. Silica's is 9.9 eV against a measured 8.9 (Afanas'ev and Stesmans, 2000).", "The quick quench leaves defects in some films, such as molecules of water, or silicon with under four anions."], "this_stack": {"electron_barrier_ev": 1.432, "hole_barrier_ev": 2.717, "r2scan_gap_at_one_k_point_ev": 1.514}, "mean_of_all_stacks": {"electron_barrier_ev": 1.319, "hole_barrier_ev": 2.832, "percent_with_a_gap": 100.0}, "partly_crystallised": false, "strongest_bragg_peak_of_the_cations": 0.264, "closest_pair_across_without_hydrogen": {"atoms": "Te–O", "angstrom": 3.12}, "hydrogens_on_no_anion": 0, "quench_ps": 13.8, "structure_from_learned_potential": {"lattice_angstrom": [[12.271, 0.0, 0.0], [-6.135, 10.627, 0.0], [0.0, 0.0, 25.54]], "sites_fractional": [["Mo", 0.1586, 0.6627, 0.0642], ["Te", 0.827, 0.3291, 0.9934], ["Te", 0.8262, 0.3294, 0.1343], ["Mo", 0.3257, 0.9962, 0.0636], ["Te", 0.9933, 0.6616, 0.9926], ["Te", 0.9925, 0.6635, 0.1343], ["Mo", 0.1592, 0.1613, 0.0642], ["Te", 0.8264, 0.8283, 0.9923], ["Te", 0.8242, 0.8287, 0.131], ["Mo", 0.3257, 0.4954, 0.0642], ["Te", 0.9953, 0.1644, 0.9928], ["Te", 0.9916, 0.161, 0.134], ["Mo", 0.4935, 0.8292, 0.0633], ["Te", 0.1584, 0.4959, 0.9946], ["Te", 0.1592, 0.496, 0.1344], ["Mo", 0.4943, 0.329, 0.0647], ["Te", 0.16, 0.9963, 0.9928], ["Te", 0.1582, 0.9941, 0.1342], ["Mo", 0.6584, 0.6608, 0.0624], ["Te", 0.3275, 0.3275, 0.995], ["Te", 0.3261, 0.3287, 0.1344], ["Mo", 0.8266, 0.997, 0.0621], ["Te", 0.4916, 0.6616, 0.993], ["Te", 0.4934, 0.6623, 0.1336], ["Mo", 0.6601, 0.1627, 0.0637], ["Te", 0.3254, 0.8286, 0.9937], ["Te", 0.3271, 0.8302, 0.1333], ["Mo", 0.8271, 0.4962, 0.0637], ["Te", 0.4931, 0.1628, 0.9936], ["Te", 0.493, 0.1615, 0.1344], ["Mo", 0.9936, 0.8289, 0.0627], ["Te", 0.6594, 0.4936, 0.993], ["Te", 0.6611, 0.4975, 0.134], ["Mo", 0.9925, 0.3289, 0.0642], ["Te", 0.6589, 0.9961, 0.9925], ["Te", 0.6609, 0.9957, 0.1336], ["Zr", 0.7555, 0.8891, 0.7616], ["O", 0.1737, 0.9149, 0.615], ["O", 0.4657, 0.4657, 0.3648], ["O", 0.2412, 0.6673, 0.2518], ["O", 0.785, 0.3857, 0.5122], ["O", 0.5284, 0.6889, 0.3758], ["O", 0.381, 0.695, 0.6981], ["O", 0.3836, 0.668, 0.4597], ["O", 0.7555, 0.1219, 0.2733], ["Hf", 0.1265, 0.9641, 0.4618], ["O", 0.7527, 0.6903, 0.4412], ["O", 0.9451, 0.8746, 0.5001], ["O", 0.055, 0.4563, 0.8604], ["O", 0.1967, 0.127, 0.6469], ["Zr", 0.2959, 0.1002, 0.5871], ["O", 0.4633, 0.5773, 0.7517], ["O", 0.095, 0.8381, 0.7377], ["Zr", 0.0461, 0.397, 0.378], ["O", 0.6505, 0.2052, 0.6949], ["Zr", 0.4364, 0.3048, 0.4109], ["Zr", 0.5506, 0.8478, 0.4102], ["O", 0.9004, 0.8109, 0.2428], ["Zr", 0.1962, 0.5038, 0.5626], ["Zr", 0.9476, 0.844, 0.3179], ["Zr", 0.9142, 0.6623, 0.7492], ["O", 0.19, 0.3521, 0.3847], ["Zr", 0.5105, 0.4752, 0.6], ["Zr", 0.633, 0.2623, 0.5545], ["O", 0.6292, 0.5502, 0.6734], ["O", 0.0007, 0.8373, 0.4054], ["O", 0.5673, 0.9891, 0.3543], ["O", 0.8542, 0.0306, 0.5005], ["Hf", 0.4742, 0.0454, 0.6913], ["O", 0.8599, 0.5033, 0.4317], ["O", 0.1302, 0.082, 0.5408], ["Zr", 0.2489, 0.9141, 0.7825], ["O", 0.3581, 0.7039, 0.5813], ["O", 0.5976, 0.9794, 0.674], ["O", 0.5911, 0.5819, 0.5242], ["O", 0.3156, 0.9234, 0.2918], ["O", 0.7706, 0.7163, 0.7582], ["O", 0.9085, 0.957, 0.8119], ["O", 0.9999, 0.4768, 0.5725], ["O", 0.2919, 0.4455, 0.8969], ["O", 0.581, 0.8803, 0.5641], ["Hf", 0.7038, 0.328, 0.4369], ["O", 0.7449, 0.9875, 0.4036], ["O", 0.5123, 0.3458, 0.7288], ["Zr", 0.4044, 0.9866, 0.3608], ["Zr", 0.5077, 0.8074, 0.6408], ["O", 0.2937, 0.1951, 0.3632], ["O", 0.6401, 0.8165, 0.4721], ["Zr", 0.7709, 0.121, 0.3495], ["O", 0.1242, 0.3263, 0.5364], ["Hf", 0.6653, 0.3731, 0.6847], ["O", 0.5169, 0.4705, 0.827], ["Zr", 0.7521, 0.7368, 0.6452], ["Zr", 0.12, 0.5688, 0.7996], ["O", 0.7954, 0.8291, 0.3586], ["Zr", 0.1952, 0.6901, 0.3223], ["Zr", 0.4201, 0.7566, 0.7737], ["O", 0.36, 0.3955, 0.4542], ["O", 0.5417, 0.28, 0.4833], ["O", 0.3465, 0.076, 0.7405], ["O", 0.9328, 0.9287, 0.6407], ["O", 0.2783, 0.3403, 0.7515], ["Zr", 0.7889, 0.6856, 0.5203], ["O", 0.0373, 0.4197, 0.4519], ["O", 0.2493, 0.8928, 0.5155], ["O", 0.3413, 0.797, 0.377], ["O", 0.6673, 0.8112, 0.687], ["O", 0.0167, 0.5324, 0.341], ["Zr", 0.3464, 0.4424, 0.821], ["O", 0.1814, 0.6485, 0.5205], ["Hf", 0.3555, 0.5257, 0.3997], ["O", 0.8098, 0.633, 0.3362], ["O", 0.9664, 0.21, 0.3508], ["O", 0.0077, 0.5663, 0.7365], ["Zr", 0.9265, 0.6027, 0.6074], ["O", 0.3847, 0.8986, 0.6379], ["Zr", 0.032, 0.4687, 0.6748], ["Zr", 0.3241, 0.224, 0.7065], ["O", 0.1857, 0.2431, 0.8462], ["O", 0.0465, 0.0608, 0.4279], ["O", 0.4231, 0.9242, 0.7543], ["Zr", 0.84, 0.898, 0.4339], ["O", 0.2517, 0.7552, 0.8059], ["Zr", 0.6586, 0.6115, 0.375], ["O", 0.9937, 0.6557, 0.822], ["O", 0.0483, 0.0274, 0.3105], ["O", 0.1085, 0.6691, 0.6327], ["O", 0.4506, 0.0992, 0.5543], ["Hf", 0.4341, 0.0755, 0.4761], ["O", 0.2977, 0.141, 0.4711], ["O", 0.3754, 0.2905, 0.5674], ["Zr", 0.2559, 0.2913, 0.5157], ["O", 0.9435, 0.6568, 0.5293], ["Hf", 0.6032, 0.5345, 0.7572], ["O", 0.7524, 0.4934, 0.748], ["O", 0.5464, 0.6638, 0.6104], ["O", 0.6443, 0.1428, 0.4877], ["O", 0.1457, 0.4727, 0.7372], ["O", 0.2295, 0.5581, 0.3601], ["O", 0.3054, 0.5872, 0.8127], ["Hf", 0.2729, 0.7731, 0.4588], ["Zr", 0.7823, 0.1259, 0.6642], ["O", 0.3713, 0.3975, 0.6567], ["O", 0.7019, 0.1648, 0.5901], ["O", 0.9162, 0.7195, 0.6697], ["O", 0.7788, 0.8132, 0.5685], ["O", 0.847, 0.4567, 0.6548], ["O", 0.8214, 0.049, 0.725], ["O", 0.3596, 0.4954, 0.5491], ["O", 0.6305, 0.4267, 0.3998], ["Zr", 0.5081, 0.6924, 0.5287], ["Zr", 0.2467, 0.7956, 0.5879], ["Zr", 0.9549, 0.6431, 0.3811], ["O", 0.7598, 0.6029, 0.5919], ["Zr", 0.1183, 0.1656, 0.363], ["O", 0.0743, 0.7647, 0.3215], ["Hf", 0.9371, 0.9938, 0.5621], ["Zr", 0.7102, 0.0447, 0.5347], ["O", 0.7929, 0.2735, 0.3846], ["O", 0.4614, 0.9222, 0.4589], ["O", 0.1909, 0.4808, 0.6391], ["O", 0.1786, 0.9768, 0.8374], ["O", 0.5955, 0.8393, 0.798], ["Zr", 0.089, 0.0637, 0.8125], ["O", 0.0986, 0.6771, 0.4322], ["O", 0.4976, 0.1592, 0.3995], ["O", 0.9285, 0.2912, 0.6781], ["O", 0.2726, 0.9449, 0.4216], ["Zr", 0.3086, 0.4916, 0.7016], ["O", 0.8392, 0.0682, 0.598], ["Zr", 0.982, 0.5222, 0.495], ["O", 0.1326, 0.0777, 0.739], ["O", 0.6044, 0.3669, 0.6086], ["O", 0.4163, 0.1546, 0.6505], ["Zr", 0.082, 0.9436, 0.6751], ["H", 0.2444, 0.931, 0.281], ["H", 0.2786, 0.734, 0.2264], ["H", 0.927, 0.887, 0.2233], ["H", 0.7025, 0.069, 0.2452], ["H", 0.1788, 0.2618, 0.8825], ["H", 0.3329, 0.5276, 0.912], ["H", 0.9963, 0.6918, 0.8559], ["H", 0.1124, 0.4385, 0.8796]]}, "structure_after_r2scan": {"lattice_angstrom": [[12.271, 0.0, 0.0], [-6.135, 10.627, 0.0], [0.0, 0.0, 25.54]], "sites_fractional": [["Mo", 0.0852, 0.6405, 0.0657], ["Te", 0.7687, 0.3242, 0.0014], ["Te", 0.7688, 0.3248, 0.1297], ["Mo", 0.2681, 0.0069, 0.0658], ["Te", 0.9355, 0.657, 0.9919], ["Te", 0.9349, 0.6566, 0.1393], ["Mo", 0.0841, 0.1392, 0.0667], ["Te", 0.7688, 0.824, 0.001], ["Te", 0.7684, 0.8256, 0.1279], ["Mo", 0.2681, 0.5063, 0.0666], ["Te", 0.9359, 0.1572, 0.992], ["Te", 0.9335, 0.1568, 0.1396], ["Mo", 0.4512, 0.8253, 0.0664], ["Te", 0.1029, 0.4905, 0.9927], ["Te", 0.1001, 0.4893, 0.1396], ["Mo", 0.4503, 0.3237, 0.0664], ["Te", 0.1017, 0.9911, 0.9922], ["Te", 0.1012, 0.9891, 0.1398], ["Mo", 0.5861, 0.6415, 0.0656], ["Te", 0.2661, 0.3214, 0.0034], ["Te", 0.2671, 0.323, 0.1307], ["Mo", 0.7681, 0.0076, 0.065], ["Te", 0.4354, 0.6593, 0.9938], ["Te", 0.4361, 0.6576, 0.1396], ["Mo", 0.5856, 0.1421, 0.0657], ["Te", 0.2682, 0.8241, 0.0017], ["Te", 0.2675, 0.8239, 0.1294], ["Mo", 0.7683, 0.5069, 0.0654], ["Te", 0.4347, 0.1582, 0.9924], ["Te", 0.4349, 0.1573, 0.1395], ["Mo", 0.9518, 0.8237, 0.0655], ["Te", 0.6002, 0.4899, 0.9921], ["Te", 0.6027, 0.4916, 0.1394], ["Mo", 0.9512, 0.3235, 0.0656], ["Te", 0.6005, 0.9909, 0.9922], ["Te", 0.6026, 0.9921, 0.1392], ["Zr", 0.7722, 0.8912, 0.7615], ["O", 0.1906, 0.9179, 0.6152], ["O", 0.4791, 0.4674, 0.3639], ["O", 0.2507, 0.6669, 0.2501], ["O", 0.8024, 0.3866, 0.512], ["O", 0.544, 0.6913, 0.3769], ["O", 0.3967, 0.6962, 0.6982], ["O", 0.3971, 0.6694, 0.4593], ["O", 0.7655, 0.1287, 0.2738], ["Hf", 0.1432, 0.9671, 0.4609], ["O", 0.7675, 0.6925, 0.4408], ["O", 0.9625, 0.8764, 0.4997], ["O", 0.0663, 0.4479, 0.8555], ["O", 0.2128, 0.1292, 0.6472], ["Zr", 0.3125, 0.1031, 0.5877], ["O", 0.4791, 0.5763, 0.7513], ["O", 0.1086, 0.8398, 0.7382], ["Zr", 0.0618, 0.4002, 0.3777], ["O", 0.6646, 0.2052, 0.6949], ["Zr", 0.4505, 0.3066, 0.4097], ["Zr", 0.5672, 0.8511, 0.4104], ["O", 0.891, 0.8013, 0.2428], ["Zr", 0.2121, 0.5056, 0.5616], ["Zr", 0.9582, 0.8414, 0.3139], ["Zr", 0.9299, 0.6625, 0.7484], ["O", 0.2031, 0.3539, 0.3855], ["Zr", 0.5256, 0.4767, 0.5998], ["Zr", 0.6495, 0.2637, 0.5543], ["O", 0.6436, 0.5499, 0.6728], ["O", 0.0133, 0.8406, 0.4048], ["O", 0.5825, 0.9917, 0.3554], ["O", 0.8712, 0.0308, 0.4998], ["Hf", 0.4886, 0.0454, 0.6909], ["O", 0.8743, 0.5083, 0.4322], ["O", 0.1476, 0.0845, 0.5404], ["Zr", 0.2639, 0.9157, 0.7831], ["O", 0.3741, 0.7057, 0.5809], ["O", 0.6122, 0.9797, 0.6739], ["O", 0.6064, 0.5851, 0.5238], ["O", 0.3293, 0.9195, 0.2918], ["O", 0.7866, 0.7178, 0.7562], ["O", 0.9256, 0.9595, 0.8111], ["O", 0.0166, 0.4776, 0.5725], ["O", 0.3142, 0.46, 0.8962], ["O", 0.5979, 0.8821, 0.5645], ["Hf", 0.7201, 0.3324, 0.4367], ["O", 0.7621, 0.9879, 0.4024], ["O", 0.5273, 0.3462, 0.7292], ["Zr", 0.419, 0.9891, 0.3604], ["Zr", 0.5231, 0.8081, 0.6405], ["O", 0.3074, 0.1981, 0.362], ["O", 0.655, 0.8212, 0.4727], ["Zr", 0.7859, 0.1236, 0.3497], ["O", 0.14, 0.328, 0.5353], ["Hf", 0.6787, 0.3725, 0.6841], ["O", 0.5356, 0.4729, 0.8268], ["Zr", 0.7667, 0.7372, 0.645], ["Zr", 0.1327, 0.5666, 0.7972], ["O", 0.8087, 0.828, 0.3573], ["Zr", 0.2099, 0.6932, 0.3208], ["Zr", 0.4356, 0.7593, 0.7734], ["O", 0.3769, 0.3995, 0.4534], ["O", 0.5592, 0.2831, 0.4832], ["O", 0.3579, 0.0743, 0.7388], ["O", 0.9494, 0.9303, 0.6405], ["O", 0.2919, 0.3409, 0.7522], ["Zr", 0.8044, 0.6885, 0.5196], ["O", 0.0578, 0.4285, 0.4519], ["O", 0.2663, 0.8964, 0.5151], ["O", 0.3538, 0.7989, 0.3765], ["O", 0.6834, 0.8132, 0.6862], ["O", 0.0337, 0.5385, 0.3424], ["Zr", 0.3649, 0.4449, 0.8218], ["O", 0.1966, 0.6521, 0.5209], ["Hf", 0.37, 0.5279, 0.3989], ["O", 0.825, 0.6328, 0.337], ["O", 0.9814, 0.213, 0.3499], ["O", 0.0235, 0.5687, 0.7333], ["Zr", 0.9395, 0.6041, 0.6075], ["O", 0.3991, 0.8982, 0.6382], ["Zr", 0.0463, 0.4684, 0.6719], ["Zr", 0.3391, 0.2265, 0.7069], ["O", 0.2111, 0.2485, 0.8486], ["O", 0.0625, 0.0631, 0.427], ["O", 0.4384, 0.9264, 0.7546], ["Zr", 0.8598, 0.9005, 0.432], ["O", 0.2642, 0.754, 0.8037], ["Zr", 0.6729, 0.6134, 0.3744], ["O", 0.0053, 0.6501, 0.8211], ["O", 0.0594, 0.0259, 0.3108], ["O", 0.1232, 0.6708, 0.632], ["O", 0.4661, 0.1026, 0.5538], ["Hf", 0.4505, 0.0782, 0.4758], ["O", 0.3146, 0.1456, 0.4698], ["O", 0.3911, 0.2923, 0.5671], ["Zr", 0.273, 0.2946, 0.5149], ["O", 0.9585, 0.659, 0.5298], ["Hf", 0.6193, 0.5352, 0.7569], ["O", 0.768, 0.4939, 0.7468], ["O", 0.5626, 0.6654, 0.6103], ["O", 0.6589, 0.1438, 0.4874], ["O", 0.1573, 0.4704, 0.7348], ["O", 0.2455, 0.5603, 0.3579], ["O", 0.318, 0.5862, 0.8092], ["Hf", 0.2877, 0.7747, 0.4587], ["Zr", 0.7966, 0.1252, 0.6634], ["O", 0.3866, 0.3989, 0.6572], ["O", 0.7154, 0.1633, 0.5892], ["O", 0.9313, 0.7201, 0.6689], ["O", 0.7952, 0.8155, 0.5683], ["O", 0.859, 0.4552, 0.6528], ["O", 0.8372, 0.0502, 0.7244], ["O", 0.3752, 0.4961, 0.5488], ["O", 0.6443, 0.428, 0.3992], ["Zr", 0.5234, 0.6947, 0.5287], ["Zr", 0.261, 0.7971, 0.5876], ["Zr", 0.9706, 0.6487, 0.3816], ["O", 0.7725, 0.6034, 0.5911], ["Zr", 0.1314, 0.167, 0.3616], ["O", 0.0852, 0.7662, 0.3196], ["Hf", 0.9536, 0.9952, 0.5617], ["Zr", 0.7267, 0.0449, 0.5335], ["O", 0.8099, 0.2763, 0.3858], ["O", 0.4756, 0.9246, 0.4578], ["O", 0.2076, 0.4817, 0.6379], ["O", 0.1957, 0.9827, 0.8366], ["O", 0.6115, 0.8404, 0.7975], ["Zr", 0.106, 0.07, 0.8131], ["O", 0.1127, 0.6834, 0.4338], ["O", 0.5119, 0.1613, 0.399], ["O", 0.9409, 0.2916, 0.6767], ["O", 0.2877, 0.9479, 0.4211], ["Zr", 0.3225, 0.4926, 0.7021], ["O", 0.8548, 0.0689, 0.597], ["Zr", 0.9974, 0.5256, 0.4949], ["O", 0.1479, 0.081, 0.7394], ["O", 0.6189, 0.3676, 0.608], ["O", 0.4335, 0.1578, 0.6505], ["Zr", 0.0983, 0.9464, 0.6756], ["H", 0.2677, 0.9339, 0.2746], ["H", 0.282, 0.7315, 0.2234], ["H", 0.8551, 0.836, 0.219], ["H", 0.7117, 0.077, 0.2461], ["H", 0.2052, 0.2649, 0.8853], ["H", 0.3395, 0.5453, 0.9063], ["H", 0.9946, 0.6675, 0.8569], ["H", 0.1194, 0.4318, 0.8784]]}, "definitions": "The barrier for holes is the channel's valence edge less the insulator's, and that for electrons is the insulator's conduction edge less the channel's. By our own rule, the glass's valence edge passes over one filled level for every 20 anions, which in oxides usually puts it 0.2 to 0.7 eV under the highest, and with nitrogen can put it further. Its conduction edge passes over up to as many empty levels that are spread over fewer than ten atoms.", "run_times": ["r²SCAN and HSE06 on the channel in our DFT code, 2 runs (3 to 12 atoms): 17 to 235 s each on 16 vCPUs (AMD EPYC, Intel Xeon).", "melt, quench and vibrations of the glass with PET-MAD, 6 runs (105 atoms): 776 to 2,480 s each on 4 vCPUs (AMD EPYC, Intel Xeon).", "r²SCAN relaxation of the glass in our DFT code, 6 runs (105 atoms): 126 to 591 s each on 16 vCPUs (AMD EPYC, Intel Xeon).", "levels of the glass in our DFT code, once with HSE06 and twice with dielectric-dependent PBE0, 6 runs (105 atoms): 230 to 538 s each on 16 vCPUs (AMD EPYC, Intel Xeon).", "melt and quench of the film with PET-MAD, 16 runs (147 atoms): 1,835 to 2,828 s each on 4 vCPUs (AMD EPYC).", "relaxation of the sheet on the film with PET-MAD and D3, 16 runs (183 atoms): 427 to 853 s each on 4 vCPUs (AMD EPYC).", "r²SCAN+rVV10 relaxation of the stack in our DFT code, 16 runs (183 atoms): 110 to 487 s each on 16 vCPUs (AMD EPYC, Intel Xeon)."]}